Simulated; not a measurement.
{"material": "amorphous SiO₂/largely crystalline HfO₂ with an oxide layer of 75% Ga and 25% Be", "family": "dipole layers between amorphous silica and largely crystalline hafnia", "design": {"dopant": "Be", "codopant": "Ga", "share": 75}, "added_cations_1e14_per_cm2": {"Be": 1.81, "Ga": 5.44}, "method": "Learned potentials made this structure. NEP89 quenched the two films, and PET-MAD relaxed them, and then, with every mass set to 25 u, melted the middle of the stack at 5000 K, held it at 3200 K for 4.5 ps, cooled it to 1400 K in 9 ps and then to 100 K, and relaxed it. r²SCAN at 500 eV (PAW, Γ point, dipole correction) then relaxed it for up to 12 steps, towards 0.12 eV/Å. Atoms tagged 0 stayed where the potentials put them, and those tagged 2 moved as one body. The undoped stacks' and crystalline oxides' values were calculated beforehand in the DFT code, with the same PAW files. A threshold shift is the vacuum step of a blank, which is the same stack with a layer of HfO₂, less this stack's.", "check_against_measurements": "This method missed its check: for six elements, differences between mean shifts were 0.32 V off, where 0.25 was allowed and predicting no change gives 0.44. That supports a large change's direction, and not its size. The other quantities are unchecked. No measured shift was compared for Be. No measured shift was compared for Ga.", "limits": "There is no silicon channel, gate metal or fixed charge, and the layer was put at the interface by hand. The potentials have no explicit long-range electrostatics. PET-MAD's energies favour large dipoles more than r²SCAN's do, so it probably exaggerates differences between layers. The slab's free faces can set its gap. The melt's height is fixed by an assumed volume for each oxide, which the added thickness mostly repeats.", "note": "This is one small glass. Its step scatters from glass to glass by 0.6 to 1.2 V, depending on the layer, so only the mean of many is a prediction. A state's shares are as the DFT code divides it among the atoms, and another division would give other shares.", "zero_of_the_shifts": "The blank only adds HfO₂ to HfO₂, which should shift nothing, yet its vacuum step lies 0.26 ± 0.05 V from that of the stack with no layer, for an unknown cause. So the zero of these shifts is unsure by about that much, and those from the blank were mostly more negative than the measured ones.", "threshold_shift_of_all_cells_V": {"mean": 0.163, "standard_error": 0.08, "cells": 128, "mean_from_the_stack_with_no_layer": 0.428}, "r2SCAN": {"vacuum_step_hafnia_less_silica_eV": -1.404, "slab_gap_eV": 4.134, "highest_filled_state_shares": {"Si": 0.01, "O": 0.95, "Hf": 0.03, "Ga": 0.0, "Be": 0.0}, "lowest_empty_state_shares": {"Si": 0.04, "O": 0.53, "Hf": 0.25, "Ga": 0.18, "Be": 0.01}, "threshold_shift_V": -0.508, "largest_force_left_eV_per_angstrom": 0.044, "dopants": {"Be": {"effective_coordination_number": 2.89, "oxygen_bond_angstrom": 1.556, "share_of_its_oxygens_on_Si": 0.83, "share_of_its_oxygens_on_Hf": 0.17}, "Ga": {"effective_coordination_number": 4.31, "oxygen_bond_angstrom": 1.89, "share_of_its_oxygens_on_Si": 0.5, "share_of_its_oxygens_on_Hf": 0.55}}, "Si_O_Si_bridges": 37, "oxygens_on_one_Si": 22, "O_O_bonds": 0}, "structure_from_the_learned_potentials": {"cell_angstrom": [10.5, 10.5, 28.0], "elements": "Si Si O O O O Si Si O Si Si Si O O Si O O O O O Si Si Si O Si Si O O Si Si O Si O O O O O Si Si O O O O O O O O O O O Si O Si O O O Si O O O Si O O O O O O O O Si Si O O O O O O O O Hf Hf O Hf Hf O O Hf O O Hf Hf O O O Hf O O O O O O O Hf O O Hf Hf Hf Hf O O Hf Hf O O O Hf Hf O O O O O O Hf O O Hf Hf O O O O Hf O O Hf O O O Hf O Hf O Ga Ga O O O Be O O O O Ga Be Ga O O O O Ga Ga", "tags": "0101000101110111110101010110000011101111000110111011010110100001100110101222221122222221122112121212111111122221122122211121221212122111112211111111111111111111111", "positions_angstrom": [[0.085, 1.847, 6.099], [0.874, 7.882, 8.965], [5.733, 1.923, 8.761], [1.553, 6.554, 12.37], [9.48, 2.924, 5.467], [9.494, 8.159, 6.038], [8.336, 3.964, 6.094], [4.757, 2.308, 17.595], [6.788, 7.422, 5.809], [1.798, 8.039, 11.726], [7.004, 1.868, 9.828], [6.839, 7.285, 15.769], [6.843, 3.628, 5.52], [3.566, 3.105, 9.686], [2.413, 3.354, 10.77], [1.497, 2.098, 11.22], [3.113, 3.51, 12.301], [2.332, 4.425, 17.208], [8.656, 5.58, 5.99], [3.275, 8.191, 11.085], [0.212, 9.227, 6.39], [0.161, 5.158, 9.957], [4.4, 2.756, 8.366], [9.912, 5.57, 11.315], [8.275, 7.118, 6.47], [6.902, 7.446, 9.33], [8.516, 2.809, 13.646], [4.267, 8.167, 5.027], [3.259, 9.254, 5.778], [3.869, 7.798, 8.146], [1.657, 8.867, 5.666], [5.261, 3.991, 5.781], [5.289, 2.053, 12.724], [5.636, 6.696, 12.557], [0.78, 8.374, 10.509], [4.216, 2.88, 5.156], [4.995, 3.917, 17.266], [2.835, 9.442, 13.914], [6.463, 5.509, 11.682], [0.764, 0.949, 13.953], [1.594, 2.156, 5.55], [10.28, 0.24, 5.903], [2.362, 7.375, 8.574], [5.285, 7.88, 9.116], [2.622, 9.894, 15.405], [8.092, 7.309, 8.091], [8.409, 1.527, 9.07], [1.544, 9.029, 12.996], [7.419, 2.967, 10.911], [3.715, 9.208, 7.348], [4.747, 3.556, 12.672], [7.412, 8.548, 10.416], [5.203, 6.975, 5.706], [5.287, 4.428, 11.406], [8.313, 3.641, 7.675], [5.731, 9.723, 12.318], [7.176, 9.792, 11.425], [0.012, 2.103, 7.7], [0.097, 6.423, 8.916], [4.516, 6.73, 7.146], [3.172, 1.799, 5.826], [5.078, 5.465, 5.081], [3.427, 1.845, 7.438], [7.579, 4.888, 12.683], [9.951, 3.785, 9.581], [3.462, 0.288, 5.27], [4.916, 3.97, 7.393], [3.414, 0.3, 13.079], [6.666, 0.499, 10.556], [9.313, 2.744, 8.568], [0.046, 6.018, 12.716], [0.502, 9.185, 8.008], [0.11, 4.768, 13.783], [4.237, 4.344, 21.16], [1.76, 2.588, 22.918], [4.569, 6.093, 22.972], [9.819, 2.586, 22.972], [1.761, 6.091, 22.918], [10.311, 5.307, 16.253], [9.386, 6.66, 17.48], [3.126, 9.59, 21.445], [7.009, 9.592, 22.916], [5.714, 7.839, 22.546], [0.463, 4.336, 22.547], [4.237, 0.841, 21.161], [1.709, 7.841, 20.959], [0.462, 7.837, 22.546], [3.252, 1.591, 17.29], [5.478, 2.459, 19.121], [0.465, 0.836, 22.548], [8.377, 9.589, 21.444], [0.8, 0.451, 17.118], [3.89, 8.176, 13.802], [9.489, 0.838, 21.16], [6.708, 4.289, 18.716], [6.96, 7.837, 20.959], [9.591, 8.156, 15.94], [1.76, 9.588, 22.918], [0.329, 2.63, 18.618], [7.011, 6.092, 22.919], [9.999, 2.813, 15.83], [2.896, 7.525, 17.284], [3.908, 5.85, 17.305], [5.554, 6.154, 18.545], [8.057, 2.724, 19.328], [1.756, 7.76, 18.827], [1.416, 4.32, 18.967], [3.126, 6.093, 21.445], [5.712, 0.839, 22.547], [4.568, 9.589, 22.972], [7.007, 2.588, 22.916], [8.874, 8.797, 14.073], [9.603, 9.846, 17.098], [9.82, 6.087, 22.97], [1.709, 4.34, 20.962], [6.922, 6.081, 10.227], [8.376, 2.586, 21.446], [8.377, 6.088, 21.444], [4.566, 2.593, 22.973], [2.908, 5.956, 19.307], [2.782, 2.718, 19.432], [9.102, 0.002, 15.171], [9.487, 4.335, 21.161], [7.98, 3.927, 17.064], [3.127, 2.592, 21.444], [6.959, 0.839, 20.96], [7.891, 6.059, 15.681], [5.712, 4.341, 22.548], [8.803, 4.38, 15.081], [6.957, 4.341, 20.962], [8.101, 6.057, 19.077], [1.709, 0.842, 20.96], [9.488, 7.838, 21.158], [6.504, 8.006, 18.985], [8.071, 9.491, 19.281], [2.492, 9.656, 19.278], [6.782, 0.729, 18.792], [2.35, 2.656, 14.794], [4.238, 7.841, 21.158], [9.819, 9.587, 22.971], [1.88, 1.049, 18.81], [0.364, 6.012, 18.747], [1.532, 4.436, 15.36], [5.505, 9.638, 18.907], [4.478, 6.204, 14.2], [2.014, 1.062, 15.747], [4.964, 4.426, 13.997], [1.696, 4.714, 10.281], [9.647, 7.183, 13.301], [7.882, 3.39, 12.294], [7.35, 7.985, 17.156], [7.036, 8.289, 14.54], [10.411, 8.379, 18.262], [8.471, 0.904, 17.589], [4.729, 8.212, 12.118], [4.914, 0.608, 12.692], [2.063, 1.779, 12.958], [8.386, 9.909, 12.449], [5.842, 1.268, 17.027], [2.928, 5.765, 15.126], [5.324, 6.692, 15.817], [9.628, 1.573, 14.422], [9.189, 2.604, 17.708]]}, "structure_after_r2SCAN": {"cell_angstrom": [10.5, 10.5, 28.0], "elements": "Si Si O O O O Si Si O Si Si Si O O Si O O O O O Si Si Si O Si Si O O Si Si O Si O O O O O Si Si O O O O O O O O O O O Si O Si O O O Si O O O Si O O O O O O O O Si Si O O O O O O O O Hf Hf O Hf Hf O O Hf O O Hf Hf O O O Hf O O O O O O O Hf O O Hf Hf Hf Hf O O Hf Hf O O O Hf Hf O O O O O O Hf O O Hf Hf O O O O Hf O O Hf O O O Hf O Hf O Ga Ga O O O Be O O O O Ga Be Ga O O O O Ga Ga", "tags": "0101000101110111110101010110000011101111000110111011010110100001100110101222221122222221122112121212111111122221122122211121221212122111112211111111111111111111111", "positions_angstrom": [[0.085, 1.847, 6.099], [0.866, 7.875, 8.943], [5.733, 1.923, 8.761], [1.438, 6.628, 12.387], [9.48, 2.924, 5.467], [9.494, 8.159, 6.038], [8.336, 3.964, 6.094], [4.484, 2.507, 17.533], [6.788, 7.422, 5.809], [1.714, 8.096, 11.715], [6.993, 1.88, 9.823], [6.605, 7.432, 15.698], [6.843, 3.628, 5.52], [3.541, 3.116, 9.671], [2.371, 3.372, 10.74], [1.433, 2.129, 11.176], [3.043, 3.523, 12.281], [2.057, 4.595, 17.169], [8.656, 5.58, 5.99], [3.192, 8.236, 11.088], [0.212, 9.227, 6.39], [0.136, 5.182, 9.922], [4.4, 2.756, 8.366], [9.839, 5.653, 11.235], [8.275, 7.118, 6.47], [6.885, 7.461, 9.33], [8.344, 2.881, 13.625], [4.267, 8.167, 5.027], [3.259, 9.254, 5.778], [3.869, 7.798, 8.146], [1.657, 8.867, 5.666], [5.261, 3.991, 5.781], [5.231, 2.112, 12.768], [5.511, 6.748, 12.527], [0.708, 8.37, 10.478], [4.216, 2.88, 5.156], [4.724, 4.118, 17.216], [2.714, 9.534, 13.89], [6.362, 5.572, 11.678], [0.599, 1.041, 13.927], [1.594, 2.156, 5.55], [10.28, 0.24, 5.903], [2.362, 7.375, 8.574], [5.272, 7.902, 9.115], [2.467, 10.01, 15.372], [8.092, 7.309, 8.091], [8.412, 1.54, 9.093], [1.434, 9.119, 12.956], [7.358, 2.993, 10.902], [3.715, 9.208, 7.348], [4.66, 3.602, 12.687], [7.368, 8.55, 10.446], [5.203, 6.975, 5.706], [5.219, 4.457, 11.417], [8.313, 3.641, 7.675], [5.638, 9.8, 12.288], [7.096, 9.825, 11.41], [0.012, 2.103, 7.7], [0.096, 6.417, 8.848], [4.516, 6.73, 7.146], [3.172, 1.799, 5.826], [5.078, 5.465, 5.081], [3.427, 1.845, 7.438], [7.486, 4.965, 12.688], [9.952, 3.791, 9.574], [3.462, 0.288, 5.27], [4.916, 3.97, 7.393], [3.31, 0.384, 13.059], [6.616, 0.501, 10.499], [9.313, 2.744, 8.568], [-0.088, 6.106, 12.659], [0.502, 9.185, 8.008], [-0.065, 4.845, 13.71], [3.876, 4.538, 21.111], [1.4, 2.782, 22.868], [4.209, 6.287, 22.922], [9.459, 2.78, 22.923], [1.4, 6.285, 22.869], [10.066, 5.466, 16.146], [9.102, 6.778, 17.401], [2.766, 9.784, 21.396], [6.649, 9.786, 22.867], [5.354, 8.033, 22.497], [0.102, 4.53, 22.498], [3.876, 1.035, 21.112], [1.349, 8.035, 20.91], [0.102, 8.031, 22.497], [2.988, 1.762, 17.25], [5.164, 2.631, 19.067], [0.105, 1.031, 22.498], [8.017, 9.783, 21.395], [0.549, 0.574, 17.067], [3.765, 8.266, 13.785], [9.129, 1.032, 21.11], [6.419, 4.494, 18.658], [6.599, 8.031, 20.91], [9.381, 8.272, 15.908], [1.4, 9.783, 22.868], [0.033, 2.793, 18.56], [6.65, 6.286, 22.87], [9.78, 2.961, 15.783], [2.543, 7.68, 17.204], [3.607, 6.042, 17.253], [5.24, 6.361, 18.499], [7.74, 2.907, 19.27], [1.436, 7.936, 18.772], [1.117, 4.483, 18.914], [2.765, 6.287, 21.396], [5.352, 1.034, 22.498], [4.208, 9.784, 22.922], [6.647, 2.783, 22.867], [8.729, 8.875, 14.044], [9.327, 9.991, 17.063], [9.46, 6.281, 22.92], [1.349, 4.534, 20.912], [6.859, 6.094, 10.22], [8.016, 2.781, 21.396], [8.016, 6.282, 21.395], [4.206, 2.787, 22.924], [2.582, 6.147, 19.258], [2.47, 2.904, 19.381], [8.91, 0.107, 15.131], [9.126, 4.53, 21.112], [7.749, 4.132, 17.021], [2.766, 2.786, 21.395], [6.599, 1.033, 20.911], [7.637, 6.194, 15.6], [5.351, 4.535, 22.499], [8.582, 4.525, 14.983], [6.596, 4.535, 20.912], [7.778, 6.232, 19.034], [1.349, 1.036, 20.911], [9.127, 8.033, 21.108], [6.219, 8.196, 18.914], [7.758, 9.68, 19.232], [2.178, 9.826, 19.236], [6.48, 0.916, 18.726], [2.153, 2.768, 14.765], [3.878, 8.036, 21.109], [9.459, 9.781, 22.922], [1.6, 1.223, 18.753], [0.052, 6.155, 18.673], [1.303, 4.536, 15.315], [5.209, 9.819, 18.81], [4.286, 6.265, 14.164], [1.799, 1.157, 15.701], [4.834, 4.511, 13.994], [1.667, 4.756, 10.288], [9.493, 7.263, 13.242], [7.771, 3.447, 12.28], [7.108, 8.14, 17.088], [6.864, 8.416, 14.461], [10.087, 8.524, 18.24], [8.208, 1.068, 17.546], [4.642, 8.292, 12.119], [4.823, 0.675, 12.699], [1.932, 1.847, 12.937], [8.296, 10.003, 12.431], [5.588, 1.487, 16.956], [2.724, 5.849, 15.07], [5.088, 6.851, 15.772], [9.462, 1.676, 14.4], [8.9, 2.774, 17.653]]}, "run_times": ["melt and quench of 2 cells with the learned potential PET-MAD, 64 runs (163 atoms): 2,956 to 6,486 s each on 4 vCPUs (AMD EPYC).", "r²SCAN relaxation, 128 runs (163 atoms): 114 to 1,093 s each on 16 vCPUs (AMD EPYC, Intel Xeon).", "HSE06 single point, 4 runs (163 atoms): 380 to 1,127 s each on 16 vCPUs (AMD EPYC, Intel Xeon)."]}